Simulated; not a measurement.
{"material": "NiSi on diamond(001)", "family": "contacts to diamond", "design": {"semiconductor": "diamond", "face": "(001)", "contact": "NiSi", "termination": null}, "name": "NiSi on diamond(001)", "semiconductor": "diamond", "semiconductor_face": "(001)", "contact": "NiSi", "contact_structure": "MnP type", "contact_space_group": "Pnma", "spin": "none, so any magnetic order is left out", "terminating_element": null, "segregated_element": null, "method": "Periodic cells of alternating semiconductor and contact, each with two interfaces and its own orientation of the contact, which takes the strain. The learned potential PET-MAD chose each cell's endings and arrangement. Our DFT code then relaxed all but the semiconductor's middle in r²SCAN (PAW, 480 eV). A barrier joins r²SCAN's Fermi level to the bulk's HSE06 band edges through the electrostatic potential in that middle, with spin–orbit coupling in the valence edge. It and the interface energy are means of the cell's two interfaces. The interface energy is against the bulk semiconductor and the strained contact, whose strain energy is the learned potential's, at the chemical potentials given, which are in the middle of any range that is left free, and against the pure element for any added atoms. That with no reservoir has each cell at the potentials that favour it least, of those that the two crystals allow. A relaxation has settled once its forces are under 0.12 eV/Å and the next step promises under 0.03 eV, or once they are under 0.35 eV/Å and two steps have gained under 0.03 eV.", "check_against_measurements": {"summary": "This method failed its comparison with measurements on such contacts. Against published hole barriers of 38 contacts on bare or terminated diamond, it was 0.62 eV off (root mean square), and 0.31 eV too high on average. The difference between two contacts or terminations was 0.66 eV off, which ties with the 0.67 eV of predicting none. Compounds and interface energies are unchecked. That comparison came before terminated faces were made to keep their order, and a rerun of most of those cases was no better. The calculated gap is 5.30 eV, against a measured 5.47 (as quoted by Baumann and Nemanich, Journal of Applied Physics 83, 2072, 1998). So these values are this method's, and aren't known to be a real contact's.", "properties": {}}, "notes": ["every interface is clean and at 0 K; the search lets the outer 3 to 4 Å of each crystal mix, which for a reactive metal can take up most or all of the contact, as that may be only 11 Å thick", "the search is short and can miss the lowest arrangement, and the barriers have no image lowering or band bending", "the k-mesh is shifted to leave out the zone's centre, so states at a band's very edge aren't sampled; a negative barrier means that the Fermi level lies in the band, and its size is rough", "VASP supplied the band edges' small steps from the k-mesh to the true extrema, and the spin–orbit shift"], "caution": "Some of these results are doubtful; see the notes after them.", "electron_barrier_eV": 4.56, "hole_barrier_eV": 0.74, "hse06_band_gap_eV": 5.3, "interface_energy_J_per_m2": 3.81, "interface_energy_with_no_reservoir_J_per_m2": 4.15, "values_are": "means over the cells", "cells_without_a_result": 0, "barrier_standard_error_eV": 0.12, "barrier_standard_error_is": "from these cells' scatter", "chemical_potentials_against_the_elements_eV": {"C": 0.0, "Ni": -0.48, "Si": -0.48}, "cells": [{"contact_face": "(001)", "contact_strains_percent": [0.3, -1.4], "area_angstrom2": 50.7, "formula": "C146Ni24Si30", "electron_barrier_eV": 4.44, "hole_barrier_eV": 0.86, "interface_energy_J_per_m2": 3.71, "k_mesh": [6, 4, 1], "largest_force_eV_per_angstrom": 0.223, "relaxation_settled": true, "thickest_mixed_layer_angstrom": 0.1, "contact_atoms": 54, "contact_atoms_over_3.6_angstrom_from_the_semiconductors": 31, "structure_from_the_learned_potential": {"lattice_angstrom": [[5.035, 0.0, 0.0], [0.0, 10.071, 0.0], [-1.256, -0.868, 29.826]], "species": ["Si", "Si", "Si", "Ni", "Ni", "Ni", "Ni", "Ni", "Ni", "Si", "Si", "Si", "Si", "C", "Si", "Si", "C", "C", "C", "C", "C", "C", "C", "C", "C", "C", "C", "C", "C", "C", "C", "C", "C", "C", "C", "C", "C", "C", "C", "C", "C", "C", "C", "C", "C", "C", "C", "C", "C", "C", "C", "C", "C", "C", "C", "C", "C", "C", "C", "C", "C", "C", "C", "C", "C", "C", "C", "C", "C", "C", "C", "C", "C", "C", "C", "C", "C", "C", "C", "C", "C", "C", "C", "C", "C", "C", "C", "C", "C", "C", "C", "C", "C", "C", "C", "C", "C", "C", "C", "C", "C", "C", "C", "C", "C", "C", "C", "C", "C", "C", "C", "C", "C", "C", "C", "C", "C", "C", "C", "C", "C", "C", "C", "C", "C", "C", "C", "C", "C", "C", "C", "C", "C", "C", "C", "C", "C", "C", "C", "C", "C", "C", "C", "C", "C", "C", "C", "C", "C", "C", "C", "C", "C", "C", "C", "C", "C", "C", "C", "C", "Si", "Si", "C", "Si", "Si", "Si", "Si", "Ni", "Ni", "Ni", "Ni", "Ni", "Ni", "Si", "Si", "Si", "Si", "Si", "Si", "Ni", "Ni", "Ni", "Ni", "Ni", "Ni", "Si", "Si", "Si", "Si", "Si", "Si", "Ni", "Ni", "Ni", "Ni", "Ni", "Ni", "Si", "Si", "Si"], "cartesian_positions_angstrom": [[4.005, 2.552, -12.258], [4.18, 5.868, -11.977], [4.079, 9.251, -11.969], [2.519, 0.838, -11.247], [2.556, 4.237, -11.204], [2.475, 7.046, -11.062], [0.042, 1.058, -11.036], [0.046, 3.992, -10.948], [0.081, 7.646, -10.719], [1.396, 2.52, -9.931], [1.214, 5.53, -9.905], [1.203, 9.717, -9.741], [3.724, 1.192, -9.36], [1.558, 7.885, -9.327], [3.519, 8.256, -9.256], [3.744, 4.147, -9.255], [3.75, 2.603, -8.108], [3.728, 9.912, -8.102], [1.256, 2.096, -8.024], [1.274, 5.565, -7.977], [1.239, 0.371, -7.985], [1.314, 7.204, -7.916], [3.776, 5.485, -7.921], [3.793, 7.104, -7.869], [5.018, 2.494, -7.208], [2.512, 2.474, -7.188], [5.003, 10.074, -7.176], [2.507, 10.07, -7.16], [0.022, 5.162, -7.124], [2.509, 5.152, -7.109], [0.027, 7.473, -7.083], [2.532, 7.45, -7.028], [0.026, 3.806, -6.314], [2.491, 3.789, -6.312], [0.013, 8.799, -6.271], [4.977, 1.257, -6.248], [2.504, 8.788, -6.253], [2.556, 1.249, -6.231], [0.024, 6.297, -6.125], [2.518, 6.287, -6.1], [3.773, 3.785, -5.394], [1.26, 3.785, -5.378], [1.247, 1.252, -5.373], [3.777, 8.815, -5.353], [1.258, 8.793, -5.349], [3.775, 1.26, -5.337], [3.791, 6.292, -5.273], [1.261, 6.285, -5.261], [1.258, 2.515, -4.475], [3.774, 2.524, -4.467], [1.254, -0.006, -4.468], [3.781, 0.002, -4.451], [3.783, 5.031, -4.444], [3.778, 7.555, -4.436], [1.257, 5.024, -4.433], [1.259, 7.55, -4.424], [2.518, 7.553, -3.561], [2.518, 0.0, -3.561], [2.518, 2.518, -3.561], [2.518, 5.036, -3.561], [0.0, 7.553, -3.561], [0.0, 0.0, -3.561], [0.0, 2.518, -3.561], [5.036, 5.036, -3.561], [2.518, 8.812, -2.67], [2.518, 1.259, -2.67], [2.518, 3.777, -2.67], [2.518, 6.294, -2.67], [0.0, 8.812, -2.67], [0.0, 1.259, -2.67], [5.036, 3.777, -2.67], [5.036, 6.294, -2.67], [3.777, 6.294, -1.78], [3.777, 8.812, -1.78], [3.777, 1.259, -1.78], [3.777, 3.777, -1.78], [1.259, 6.294, -1.78], [1.259, 8.812, -1.78], [1.259, 1.259, -1.78], [1.259, 3.777, -1.78], [3.777, 7.553, -0.89], [3.777, 10.071, -0.89], [3.777, 2.518, -0.89], [3.777, 5.036, -0.89], [1.259, 7.553, -0.89], [1.259, 10.071, -0.89], [1.259, 2.518, -0.89], [1.259, 5.036, -0.89], [0.0, 5.036, 0.0], [0.0, 7.553, 0.0], [0.0, 0.0, 0.0], [0.0, 2.518, 0.0], [2.518, 5.036, 0.0], [2.518, 7.553, 0.0], [2.518, 0.0, 0.0], [2.518, 2.518, 0.0], [0.0, 6.294, 0.89], [0.0, 8.812, 0.89], [0.0, 1.259, 0.89], [5.036, 3.777, 0.89], [2.518, 6.294, 0.89], [2.518, 8.812, 0.89], [2.518, 1.259, 0.89], [2.518, 3.777, 0.89], [1.259, 3.777, 1.78], [1.259, 6.294, 1.78], [1.259, 8.812, 1.78], [1.259, 1.259, 1.78], [3.777, 3.777, 1.78], [3.777, 6.294, 1.78], [3.777, 8.812, 1.78], [3.777, 1.259, 1.78], [1.259, 5.036, 2.67], [1.259, 7.553, 2.67], [1.259, 0.0, 2.67], [1.259, 2.518, 2.67], [3.777, 5.036, 2.67], [3.777, 7.553, 2.67], [3.777, 0.0, 2.67], [3.777, 2.518, 2.67], [2.518, 2.518, 3.561], [2.518, 5.036, 3.561], [2.518, 7.553, 3.561], [2.518, 0.0, 3.561], [5.036, 2.518, 3.561], [5.036, 5.036, 3.561], [5.036, 7.553, 3.561], [0.0, 0.0, 3.561], [2.51, 3.77, 4.381], [5.02, 3.779, 4.395], [0.003, 8.816, 4.436], [2.519, 6.287, 4.457], [2.52, 8.81, 4.461], [5.032, 6.291, 4.473], [2.511, 1.272, 4.485], [5.028, 1.263, 4.504], [1.259, 3.771, 5.209], [3.744, 3.788, 5.235], [1.217, 8.806, 5.333], [3.831, 8.817, 5.34], [1.274, 6.283, 5.357], [3.757, 6.288, 5.382], [1.279, 1.277, 5.412], [3.744, 1.275, 5.422], [1.248, 4.94, 6.136], [3.75, 4.962, 6.198], [1.26, 2.638, 6.222], [3.751, 2.644, 6.226], [1.268, 7.555, 6.269], [3.804, 7.566, 6.285], [1.251, 10.036, 6.29], [3.776, 10.039, 6.322], [5.02, 4.593, 6.975], [2.463, 4.681, 7.021], [5.026, 2.972, 7.025], [2.531, 7.93, 7.084], [2.506, 3.042, 7.084], [2.497, 9.646, 7.131], [0.046, 7.404, 7.201], [0.011, 0.088, 7.21], [0.023, 1.637, 8.359], [0.251, 5.749, 8.352], [2.212, 5.364, 8.427], [0.053, 8.748, 8.461], [2.566, 7.196, 8.834], [2.564, 3.008, 9.01], [2.374, 10.071, 9.033], [3.693, 5.158, 9.82], [3.725, 1.466, 10.07], [3.73, 8.6, 10.121], [1.302, 4.53, 10.146], [1.217, 1.721, 10.293], [1.255, 8.398, 10.361], [4.724, 6.742, 11.104], [4.621, 3.358, 11.056], [4.807, 0.016, 11.355], [2.846, 8.374, 12.183], [2.797, 1.671, 12.175], [2.772, 5.075, 11.93], [1.298, 6.726, 12.717], [1.356, -0.056, 12.848], [1.287, 3.418, 12.637], [3.808, 6.629, 13.364], [3.844, -0.015, 13.483], [3.805, 3.47, 13.285], [0.311, 8.332, 14.055], [0.319, 1.743, 13.888], [0.357, 5.05, 14.016], [2.158, 6.693, 14.943], [2.206, -0.044, 15.023], [2.184, 3.426, 14.862], [3.731, 8.288, 15.62], [3.712, 1.733, 15.433], [3.746, 5.098, 15.602], [1.207, 8.354, 16.266], [1.163, 1.729, 16.073], [1.229, 5.018, 16.25], [4.777, 6.684, 16.987], [4.739, 0.012, 16.712], [4.716, 3.356, 16.793]]}, "structure_relaxed_in_r2scan": {"lattice_angstrom": [[5.035, 0.0, 0.0], [0.0, 10.071, 0.0], [-1.264, -0.848, 29.836]], "species": ["Si", "Si", "Si", "Ni", "Ni", "Ni", "Ni", "Ni", "Ni", "Si", "Si", "Si", "Si", "C", "Si", "Si", "C", "C", "C", "C", "C", "C", "C", "C", "C", "C", "C", "C", "C", "C", "C", "C", "C", "C", "C", "C", "C", "C", "C", "C", "C", "C", "C", "C", "C", "C", "C", "C", "C", "C", "C", "C", "C", "C", "C", "C", "C", "C", "C", "C", "C", "C", "C", "C", "C", "C", "C", "C", "C", "C", "C", "C", "C", "C", "C", "C", "C", "C", "C", "C", "C", "C", "C", "C", "C", "C", "C", "C", "C", "C", "C", "C", "C", "C", "C", "C", "C", "C", "C", "C", "C", "C", "C", "C", "C", "C", "C", "C", "C", "C", "C", "C", "C", "C", "C", "C", "C", "C", "C", "C", "C", "C", "C", "C", "C", "C", "C", "C", "C", "C", "C", "C", "C", "C", "C", "C", "C", "C", "C", "C", "C", "C", "C", "C", "C", "C", "C", "C", "C", "C", "C", "C", "C", "C", "C", "C", "C", "C", "C", "C", "Si", "Si", "C", "Si", "Si", "Si", "Si", "Ni", "Ni", "Ni", "Ni", "Ni", "Ni", "Si", "Si", "Si", "Si", "Si", "Si", "Ni", "Ni", "Ni", "Ni", "Ni", "Ni", "Si", "Si", "Si", "Si", "Si", "Si", "Ni", "Ni", "Ni", "Ni", "Ni", "Ni", "Si", "Si", "Si"], "cartesian_positions_angstrom": [[4.091, 2.558, -12.203], [4.212, 5.972, -12.003], [3.966, 9.235, -12.005], [2.507, 0.943, -11.297], [2.547, 4.157, -11.287], [2.439, 7.027, -11.044], [0.026, 0.912, -11.051], [0.03, 4.144, -10.968], [0.06, 7.766, -10.757], [1.273, 2.514, -9.957], [1.33, 5.441, -9.845], [1.251, 9.707, -9.728], [3.732, 1.196, -9.358], [1.566, 7.832, -9.346], [3.508, 8.274, -9.238], [3.75, 4.181, -9.258], [3.749, 2.617, -8.117], [3.728, 9.923, -8.094], [1.252, 2.094, -8.031], [1.283, 5.544, -7.945], [1.248, 0.367, -7.974], [1.308, 7.185, -7.913], [3.778, 5.485, -7.904], [3.792, 7.1, -7.871], [5.019, 2.492, -7.215], [2.511, 2.485, -7.203], [5.007, 10.072, -7.184], [2.509, 10.07, -7.16], [0.024, 5.15, -7.114], [2.513, 5.15, -7.092], [0.02, 7.473, -7.089], [2.53, 7.457, -7.034], [0.022, 3.794, -6.318], [2.492, 3.789, -6.312], [0.015, 8.8, -6.281], [4.972, 1.256, -6.25], [2.499, 8.795, -6.258], [2.557, 1.254, -6.238], [0.027, 6.3, -6.118], [2.516, 6.293, -6.094], [3.774, 3.784, -5.4], [1.258, 3.782, -5.384], [1.252, 1.261, -5.376], [3.778, 8.81, -5.369], [1.256, 8.805, -5.353], [3.77, 1.262, -5.33], [3.787, 6.294, -5.276], [1.263, 6.289, -5.259], [1.256, 2.52, -4.474], [3.776, 2.529, -4.465], [1.255, 0.004, -4.467], [3.778, -0.006, -4.456], [3.782, 5.028, -4.445], [3.78, 7.56, -4.437], [1.258, 5.021, -4.434], [1.257, 7.558, -4.428], [2.518, 7.553, -3.561], [2.518, 0.0, -3.561], [2.518, 2.518, -3.561], [2.518, 5.036, -3.561], [0.0, 7.553, -3.561], [0.0, 0.0, -3.561], [0.0, 2.518, -3.561], [5.036, 5.036, -3.561], [2.518, 8.812, -2.67], [2.518, 1.259, -2.67], [2.518, 3.777, -2.67], [2.518, 6.294, -2.67], [0.0, 8.812, -2.67], [0.0, 1.259, -2.67], [5.036, 3.777, -2.67], [5.036, 6.294, -2.67], [3.777, 6.294, -1.78], [3.777, 8.812, -1.78], [3.777, 1.259, -1.78], [3.777, 3.777, -1.78], [1.259, 6.294, -1.78], [1.259, 8.812, -1.78], [1.259, 1.259, -1.78], [1.259, 3.777, -1.78], [3.777, 7.553, -0.89], [3.777, 10.071, -0.89], [3.777, 2.518, -0.89], [3.777, 5.036, -0.89], [1.259, 7.553, -0.89], [1.259, 10.071, -0.89], [1.259, 2.518, -0.89], [1.259, 5.036, -0.89], [0.0, 5.036, 0.0], [0.0, 7.553, 0.0], [0.0, 0.0, 0.0], [0.0, 2.518, 0.0], [2.518, 5.036, 0.0], [2.518, 7.553, 0.0], [2.518, 0.0, 0.0], [2.518, 2.518, 0.0], [0.0, 6.294, 0.89], [0.0, 8.812, 0.89], [0.0, 1.259, 0.89], [5.036, 3.777, 0.89], [2.518, 6.294, 0.89], [2.518, 8.812, 0.89], [2.518, 1.259, 0.89], [2.518, 3.777, 0.89], [1.259, 3.777, 1.78], [1.259, 6.294, 1.78], [1.259, 8.812, 1.78], [1.259, 1.259, 1.78], [3.777, 3.777, 1.78], [3.777, 6.294, 1.78], [3.777, 8.812, 1.78], [3.777, 1.259, 1.78], [1.259, 5.036, 2.67], [1.259, 7.553, 2.67], [1.259, 0.0, 2.67], [1.259, 2.518, 2.67], [3.777, 5.036, 2.67], [3.777, 7.553, 2.67], [3.777, 0.0, 2.67], [3.777, 2.518, 2.67], [2.518, 2.518, 3.561], [2.518, 5.036, 3.561], [2.518, 7.553, 3.561], [2.518, 0.0, 3.561], [5.036, 2.518, 3.561], [5.036, 5.036, 3.561], [5.036, 7.553, 3.561], [0.0, 0.0, 3.561], [2.512, 3.774, 4.383], [5.024, 3.775, 4.392], [0.006, 8.816, 4.439], [2.52, 6.286, 4.467], [2.522, 8.812, 4.471], [5.035, 6.294, 4.479], [2.519, 1.266, 4.486], [5.036, 1.263, 4.506], [1.258, 3.772, 5.213], [3.75, 3.779, 5.238], [1.222, 8.814, 5.342], [3.834, 8.814, 5.352], [1.276, 6.282, 5.37], [3.763, 6.283, 5.391], [1.286, 1.276, 5.415], [3.751, 1.276, 5.424], [1.247, 4.94, 6.147], [3.753, 4.955, 6.203], [1.26, 2.632, 6.211], [3.751, 2.629, 6.233], [1.269, 7.56, 6.262], [3.806, 7.557, 6.285], [1.264, 10.047, 6.309], [3.79, 10.047, 6.32], [5.019, 4.586, 6.984], [2.465, 4.665, 7.03], [5.031, 2.968, 7.024], [2.53, 7.926, 7.076], [2.491, 3.023, 7.066], [2.522, 9.645, 7.136], [0.051, 7.41, 7.195], [0.023, 0.097, 7.226], [0.02, 1.659, 8.372], [0.261, 5.766, 8.344], [2.211, 5.31, 8.46], [0.041, 8.749, 8.464], [2.512, 7.186, 8.819], [2.425, 2.927, 8.968], [2.541, 10.061, 9.072], [3.724, 5.364, 9.882], [3.744, 1.651, 10.091], [3.755, 8.397, 10.154], [1.354, 4.547, 10.162], [1.231, 1.6, 10.385], [1.271, 8.52, 10.404], [4.847, 6.738, 11.222], [4.6, 3.497, 11.073], [4.688, 0.018, 11.279], [2.859, 8.431, 12.221], [2.862, 1.757, 12.159], [2.73, 5.156, 11.994], [1.321, 6.823, 12.84], [1.327, 0.093, 12.732], [1.278, 3.42, 12.647], [3.806, 6.7, 13.445], [3.822, 0.06, 13.464], [3.806, 3.532, 13.332], [0.325, 8.474, 14.037], [0.319, 1.791, 13.932], [0.379, 5.097, 14.024], [2.134, 6.781, 15.031], [2.172, 0.084, 14.954], [2.196, 3.471, 14.884], [3.736, 8.359, 15.598], [3.72, 1.788, 15.448], [3.758, 5.179, 15.589], [1.194, 8.538, 16.21], [1.182, 1.81, 16.153], [1.24, 5.028, 16.278], [4.855, 6.788, 16.958], [4.686, 0.089, 16.717], [4.664, 3.424, 16.794]]}}, {"contact_face": "(101)", "contact_strains_percent": [6.4, -5.8], "area_angstrom2": 50.7, "formula": "C150Ni24Si27", "electron_barrier_eV": 4.68, "hole_barrier_eV": 0.61, "interface_energy_J_per_m2": 3.91, "rough_electron_barriers_at_the_semiconductors_upper_and_lower_faces_from_the_field_in_its_middle_eV": [4.75, 4.62], "k_mesh": [4, 4, 1], "largest_force_eV_per_angstrom": 0.348, "relaxation_settled": true, "thickest_mixed_layer_angstrom": 0.0, "contact_atoms": 51, "contact_atoms_over_3.6_angstrom_from_the_semiconductors": 30, "structure_from_the_learned_potential": {"lattice_angstrom": [[5.035, 5.035, 0.0], [-5.035, 5.035, 0.0], [-1.447, 0.038, 28.968]], "species": ["Si", "Si", "Ni", "Ni", "Ni", "Ni", "Ni", "Ni", "Si", "Si", "Ni", "Ni", "Si", "Si", "Si", "Si", "C", "C", "C", "C", "C", "C", "C", "C", "C", "C", "C", "C", "C", "C", "C", "C", "C", "C", "C", "C", "C", "C", "C", "C", "C", "C", "C", "C", "C", "C", "C", "C", "C", "C", "C", "C", "C", "C", "C", "C", "C", "C", "C", "C", "C", "C", "C", "C", "C", "C", "C", "C", "C", "C", "C", "C", "C", "C", "C", "C", "C", "C", "C", "C", "C", "C", "C", "C", "C", "C", "C", "C", "C", "C", "C", "C", "C", "C", "C", "C", "C", "C", "C", "C", "C", "C", "C", "C", "C", "C", "C", "C", "C", "C", "C", "C", "C", "C", "C", "C", "C", "C", "C", "C", "C", "C", "C", "C", "C", "C", "C", "C", "C", "C", "C", "C", "C", "C", "C", "C", "C", "C", "C", "C", "C", "C", "C", "C", "C", "C", "C", "C", "C", "C", "C", "C", "C", "C", "C", "C", "C", "C", "C", "C", "C", "C", "C", "C", "C", "C", "Si", "Si", "Si", "Ni", "Si", "Si", "Ni", "Ni", "Ni", "Ni", "Ni", "Si", "Ni", "Ni", "Si", "Si", "Si", "Si", "Si", "Si", "Si", "Ni", "Ni", "Ni", "Ni", "Ni", "Ni", "Ni", "Ni", "Si", "Si", "Si", "Si", "Si", "Si"], "cartesian_positions_angstrom": [[-1.59, 4.27, -11.574], [0.92, 6.796, -11.551], [-1.391, 6.526, -11.424], [-3.899, 4.016, -11.433], [0.028, 2.668, -11.276], [2.554, 5.2, -11.273], [0.269, 5.013, -10.367], [-2.248, 2.505, -10.365], [1.62, 3.384, -9.731], [4.134, 5.904, -9.726], [-3.65, 6.154, -9.726], [-1.13, 8.67, -9.725], [-1.374, 6.147, -9.246], [1.148, 8.674, -9.244], [1.2, 5.475, -8.365], [-1.317, 2.958, -8.366], [3.876, 5.032, -8.041], [1.357, 2.523, -8.041], [-3.738, 5.043, -7.999], [-1.222, 7.547, -8.001], [-1.326, 4.83, -7.929], [1.192, 7.352, -7.927], [2.622, 5.049, -7.207], [0.109, 2.53, -7.199], [-2.469, 7.549, -7.162], [-4.988, 5.037, -7.161], [-2.546, 5.02, -7.09], [-0.034, 7.53, -7.092], [-0.087, 5.031, -7.086], [2.436, 7.546, -7.095], [0.016, 1.282, -6.265], [2.532, 3.791, -6.278], [0.038, 3.777, -6.238], [-2.509, 6.292, -6.218], [2.552, 6.3, -6.243], [0.006, 8.804, -6.225], [-2.564, 3.752, -6.189], [-0.051, 6.275, -6.187], [1.282, 3.779, -5.356], [1.263, 1.267, -5.352], [-1.259, 8.814, -5.356], [-1.239, 1.272, -5.352], [-1.261, 3.76, -5.342], [1.254, 6.281, -5.347], [-1.275, 6.294, -5.314], [1.24, 8.81, -5.317], [1.264, 2.52, -4.459], [1.266, 5.031, -4.456], [3.781, 5.039, -4.465], [-1.25, 2.518, -4.452], [1.259, 7.547, -4.443], [-1.269, 7.556, -4.444], [-3.78, 5.034, -4.446], [-1.266, 5.029, -4.445], [0.0, 0.0, -3.561], [0.0, 2.518, -3.561], [-2.518, 2.518, -3.561], [-2.518, 5.036, -3.561], [2.518, 2.518, -3.561], [2.518, 5.036, -3.561], [0.0, 5.036, -3.561], [0.0, 7.553, -3.561], [0.0, 1.259, -2.67], [0.0, 3.777, -2.67], [-2.518, 3.777, -2.67], [-2.518, 6.294, -2.67], [2.518, 3.777, -2.67], [2.518, 6.294, -2.67], [0.0, 6.294, -2.67], [0.0, 8.812, -2.67], [-3.777, 3.777, -1.78], [1.259, 1.259, -1.78], [-1.259, 1.259, -1.78], [-1.259, 3.777, -1.78], [-1.259, 6.294, -1.78], [3.777, 3.777, -1.78], [1.259, 3.777, -1.78], [1.259, 6.294, -1.78], [-3.777, 5.036, -0.89], [1.259, 2.518, -0.89], [-1.259, 2.518, -0.89], [-1.259, 5.036, -0.89], [-1.259, 7.553, -0.89], [3.777, 5.036, -0.89], [1.259, 5.036, -0.89], [1.259, 7.553, -0.89], [-2.518, 2.518, 0.0], [-2.518, 5.036, 0.0], [0.0, 0.0, 0.0], [0.0, 2.518, 0.0], [0.0, 5.036, 0.0], [0.0, 7.553, 0.0], [2.518, 2.518, 0.0], [2.518, 5.036, 0.0], [-2.518, 3.777, 0.89], [-2.518, 6.294, 0.89], [0.0, 1.259, 0.89], [0.0, 3.777, 0.89], [0.0, 6.294, 0.89], [0.0, 8.812, 0.89], [2.518, 3.777, 0.89], [2.518, 6.294, 0.89], [-1.259, 1.259, 1.78], [-1.259, 3.777, 1.78], [-3.777, 3.777, 1.78], [1.259, 1.259, 1.78], [1.259, 3.777, 1.78], [1.259, 6.294, 1.78], [-1.259, 6.294, 1.78], [3.777, 3.777, 1.78], [-1.259, 2.518, 2.67], [-1.259, 5.036, 2.67], [-3.777, 5.036, 2.67], [1.259, 2.518, 2.67], [1.259, 5.036, 2.67], [1.259, 7.553, 2.67], [-1.259, 7.553, 2.67], [3.777, 5.036, 2.67], [0.0, 0.0, 3.561], [0.0, 2.518, 3.561], [-2.518, 2.518, 3.561], [-2.518, 5.036, 3.561], [2.518, 2.518, 3.561], [2.518, 5.036, 3.561], [0.0, 5.036, 3.561], [0.0, 7.553, 3.561], [2.507, 3.774, 4.447], [0.007, 3.775, 4.451], [-2.526, 6.295, 4.449], [0.005, 1.261, 4.45], [2.505, 6.296, 4.446], [-2.523, 3.777, 4.452], [0.006, 6.295, 4.449], [0.011, 8.809, 4.451], [-1.264, 1.26, 5.293], [-1.258, 8.808, 5.291], [-1.262, 3.778, 5.3], [-1.26, 6.296, 5.295], [-3.778, 6.3, 5.388], [1.259, 3.776, 5.387], [1.258, 6.294, 5.385], [-3.774, 3.776, 5.397], [3.781, 5.029, 6.133], [-1.266, 2.518, 6.151], [-1.252, 7.549, 6.149], [-1.273, 5.047, 6.151], [1.262, 5.037, 6.308], [-3.78, 5.041, 6.316], [1.258, 2.524, 6.312], [1.255, 7.547, 6.321], [2.623, 5.024, 7.117], [4.943, 5.023, 7.121], [-0.105, 5.047, 7.127], [-2.441, 5.049, 7.151], [-0.102, 2.52, 7.131], [-2.416, 7.545, 7.134], [-2.436, 2.498, 7.146], [-0.09, 7.56, 7.159], [2.984, 3.767, 7.923], [-0.449, 1.247, 7.916], [-0.475, 3.793, 7.931], [2.951, 6.26, 7.951], [-2.119, 3.778, 7.948], [-0.463, 6.303, 7.95], [-0.429, 8.818, 7.992], [-2.091, 6.297, 7.989], [0.294, 1.066, 9.633], [2.398, 3.666, 9.69], [0.148, 3.957, 9.688], [2.197, 6.06, 9.718], [-2.74, 3.883, 9.788], [-0.074, 6.466, 9.862], [0.015, 8.819, 10.069], [-2.529, 6.296, 10.051], [-1.211, 2.482, 10.827], [-0.965, 4.824, 11.465], [1.483, 7.288, 11.595], [3.032, 5.584, 11.81], [2.898, 3.345, 11.799], [0.302, 0.847, 11.838], [0.635, 3.12, 12.015], [-2.485, 6.196, 12.453], [0.038, 8.736, 12.493], [-2.328, 3.607, 12.991], [0.143, 6.12, 13.032], [-0.423, 1.643, 13.911], [2.128, 4.158, 13.87], [-0.146, 3.93, 13.983], [2.349, 6.414, 13.94], [-3.843, 5.08, 13.989], [-1.342, 7.578, 14.009], [1.376, 2.371, 15.327], [3.889, 4.878, 15.317], [-2.312, 3.548, 15.302], [0.191, 6.068, 15.339], [-2.072, 5.811, 15.404], [0.457, 8.331, 15.391], [-0.114, 3.89, 16.274], [2.4, 6.407, 16.241], [0.009, 1.212, 16.822], [2.53, 3.728, 16.835]]}, "structure_relaxed_in_r2scan": {"lattice_angstrom": [[5.035, 5.035, 0.0], [-5.035, 5.035, 0.0], [-1.573, 0.15, 29.068]], "species": ["Si", "Si", "Ni", "Ni", "Ni", "Ni", "Ni", "Ni", "Si", "Si", "Ni", "Ni", "Si", "Si", "Si", "Si", "C", "C", "C", "C", "C", "C", "C", "C", "C", "C", "C", "C", "C", "C", "C", "C", "C", "C", "C", "C", "C", "C", "C", "C", "C", "C", "C", "C", "C", "C", "C", "C", "C", "C", "C", "C", "C", "C", "C", "C", "C", "C", "C", "C", "C", "C", "C", "C", "C", "C", "C", "C", "C", "C", "C", "C", "C", "C", "C", "C", "C", "C", "C", "C", "C", "C", "C", "C", "C", "C", "C", "C", "C", "C", "C", "C", "C", "C", "C", "C", "C", "C", "C", "C", "C", "C", "C", "C", "C", "C", "C", "C", "C", "C", "C", "C", "C", "C", "C", "C", "C", "C", "C", "C", "C", "C", "C", "C", "C", "C", "C", "C", "C", "C", "C", "C", "C", "C", "C", "C", "C", "C", "C", "C", "C", "C", "C", "C", "C", "C", "C", "C", "C", "C", "C", "C", "C", "C", "C", "C", "C", "C", "C", "C", "C", "C", "C", "C", "C", "C", "Si", "Si", "Si", "Ni", "Si", "Si", "Ni", "Ni", "Ni", "Ni", "Ni", "Si", "Ni", "Ni", "Si", "Si", "Si", "Si", "Si", "Si", "Si", "Ni", "Ni", "Ni", "Ni", "Ni", "Ni", "Ni", "Ni", "Si", "Si", "Si", "Si", "Si", "Si"], "cartesian_positions_angstrom": [[-1.502, 4.248, -11.662], [1.007, 6.773, -11.637], [-1.292, 6.49, -11.48], [-3.803, 3.979, -11.49], [0.102, 2.667, -11.358], [2.614, 5.192, -11.348], [0.323, 5.005, -10.405], [-2.185, 2.498, -10.412], [1.652, 3.383, -9.717], [4.168, 5.904, -9.718], [-3.635, 6.161, -9.73], [-1.118, 8.686, -9.725], [-1.319, 6.16, -9.259], [1.206, 8.678, -9.263], [1.182, 5.476, -8.338], [-1.333, 2.961, -8.34], [3.88, 5.017, -8.04], [1.364, 2.495, -8.038], [-3.733, 5.033, -7.987], [-1.21, 7.55, -7.991], [-1.335, 4.853, -7.916], [1.181, 7.37, -7.92], [2.634, 5.051, -7.212], [0.117, 2.53, -7.214], [-2.467, 7.546, -7.176], [-4.991, 5.03, -7.173], [-2.558, 5.016, -7.089], [-0.036, 7.54, -7.092], [-0.092, 5.03, -7.082], [2.426, 7.551, -7.091], [0.008, 1.275, -6.273], [2.529, 3.792, -6.274], [0.035, 3.775, -6.241], [-2.508, 6.291, -6.22], [2.552, 6.298, -6.245], [0.01, 8.811, -6.222], [-2.566, 3.754, -6.189], [-0.047, 6.279, -6.192], [1.276, 3.783, -5.356], [1.257, 1.264, -5.358], [-1.258, 8.815, -5.359], [-1.245, 1.263, -5.357], [-1.259, 3.762, -5.347], [1.26, 6.284, -5.351], [-1.272, 6.298, -5.32], [1.244, 8.809, -5.322], [1.264, 2.517, -4.459], [1.263, 5.042, -4.458], [3.781, 5.032, -4.46], [-1.255, 2.518, -4.457], [1.258, 7.548, -4.446], [-1.266, 7.554, -4.443], [-3.783, 5.032, -4.448], [-1.261, 5.032, -4.448], [0.0, 0.0, -3.561], [0.0, 2.518, -3.561], [-2.518, 2.518, -3.561], [-2.518, 5.036, -3.561], [2.518, 2.518, -3.561], [2.518, 5.036, -3.561], [0.0, 5.036, -3.561], [0.0, 7.553, -3.561], [0.0, 1.259, -2.67], [0.0, 3.777, -2.67], [-2.518, 3.777, -2.67], [-2.518, 6.294, -2.67], [2.518, 3.777, -2.67], [2.518, 6.294, -2.67], [0.0, 6.294, -2.67], [0.0, 8.812, -2.67], [-3.777, 3.777, -1.78], [1.259, 1.259, -1.78], [-1.259, 1.259, -1.78], [-1.259, 3.777, -1.78], [-1.259, 6.294, -1.78], [3.777, 3.777, -1.78], [1.259, 3.777, -1.78], [1.259, 6.294, -1.78], [-3.777, 5.036, -0.89], [1.259, 2.518, -0.89], [-1.259, 2.518, -0.89], [-1.259, 5.036, -0.89], [-1.259, 7.553, -0.89], [3.777, 5.036, -0.89], [1.259, 5.036, -0.89], [1.259, 7.553, -0.89], [-2.518, 2.518, 0.0], [-2.518, 5.036, 0.0], [0.0, 0.0, 0.0], [0.0, 2.518, 0.0], [0.0, 5.036, 0.0], [0.0, 7.553, 0.0], [2.518, 2.518, 0.0], [2.518, 5.036, 0.0], [-2.518, 3.777, 0.89], [-2.518, 6.294, 0.89], [0.0, 1.259, 0.89], [0.0, 3.777, 0.89], [0.0, 6.294, 0.89], [0.0, 8.812, 0.89], [2.518, 3.777, 0.89], [2.518, 6.294, 0.89], [-1.259, 1.259, 1.78], [-1.259, 3.777, 1.78], [-3.777, 3.777, 1.78], [1.259, 1.259, 1.78], [1.259, 3.777, 1.78], [1.259, 6.294, 1.78], [-1.259, 6.294, 1.78], [3.777, 3.777, 1.78], [-1.259, 2.518, 2.67], [-1.259, 5.036, 2.67], [-3.777, 5.036, 2.67], [1.259, 2.518, 2.67], [1.259, 5.036, 2.67], [1.259, 7.553, 2.67], [-1.259, 7.553, 2.67], [3.777, 5.036, 2.67], [0.0, 0.0, 3.561], [0.0, 2.518, 3.561], [-2.518, 2.518, 3.561], [-2.518, 5.036, 3.561], [2.518, 2.518, 3.561], [2.518, 5.036, 3.561], [0.0, 5.036, 3.561], [0.0, 7.553, 3.561], [2.516, 3.775, 4.451], [0.003, 3.776, 4.452], [-2.53, 6.296, 4.452], [0.011, 1.261, 4.45], [2.517, 6.295, 4.449], [-2.528, 3.776, 4.454], [0.008, 6.293, 4.451], [0.014, 8.809, 4.449], [-1.255, 1.262, 5.298], [-1.25, 8.807, 5.292], [-1.265, 3.784, 5.305], [-1.259, 6.297, 5.293], [-3.778, 6.295, 5.399], [1.258, 3.778, 5.387], [1.264, 6.303, 5.389], [-3.774, 3.777, 5.4], [3.781, 5.03, 6.128], [-1.263, 2.521, 6.154], [-1.251, 7.547, 6.144], [-1.257, 5.05, 6.152], [1.261, 5.04, 6.309], [-3.771, 5.036, 6.328], [1.259, 2.524, 6.323], [1.267, 7.552, 6.336], [2.612, 5.024, 7.114], [4.952, 5.027, 7.116], [-0.086, 5.051, 7.138], [-2.432, 5.044, 7.151], [-0.09, 2.518, 7.14], [-2.424, 7.548, 7.131], [-2.434, 2.504, 7.163], [-0.076, 7.563, 7.152], [2.978, 3.767, 7.901], [-0.435, 1.242, 7.925], [-0.452, 3.794, 7.943], [2.943, 6.252, 7.959], [-2.098, 3.782, 7.961], [-0.44, 6.311, 7.955], [-0.429, 8.822, 7.968], [-2.089, 6.304, 7.983], [0.32, 1.079, 9.627], [2.504, 3.736, 9.688], [0.227, 3.976, 9.687], [2.188, 6.079, 9.737], [-2.739, 3.953, 9.79], [-0.093, 6.482, 9.879], [0.03, 8.82, 10.104], [-2.508, 6.314, 10.081], [-1.188, 2.51, 10.793], [-0.957, 4.835, 11.474], [1.507, 7.329, 11.623], [3.049, 5.637, 11.854], [2.882, 3.393, 11.825], [0.32, 0.88, 11.842], [0.63, 3.162, 12.022], [-2.471, 6.222, 12.444], [0.048, 8.77, 12.496], [-2.342, 3.654, 13.019], [0.141, 6.181, 13.048], [-0.428, 1.689, 13.889], [2.128, 4.204, 13.873], [-0.163, 3.994, 13.978], [2.335, 6.468, 13.968], [-3.849, 5.128, 14.027], [-1.348, 7.62, 14.035], [1.352, 2.447, 15.365], [3.867, 4.965, 15.36], [-2.343, 3.618, 15.343], [0.158, 6.142, 15.371], [-2.107, 5.885, 15.484], [0.418, 8.407, 15.473], [-0.132, 3.952, 16.282], [2.366, 6.473, 16.273], [-0.03, 1.304, 16.912], [2.486, 3.824, 16.924]]}}], "notes_on_the_results": {"notes": ["at hole barriers under 0.59 eV the Fermi level is inside r²SCAN's own valence band, whose holes may hold the barrier up", "the search could add or remove atoms at the chemical potentials given, as if from a reservoir, and the interface energy includes what that gained; had the two crystals been their only source, with pure elements left over, the same cells would give 4.15 J/m², or less if those elements reacted in turn"]}, "run_times": ["structure search with the learned potential PET-MAD, 2 runs (200 to 201 atoms): 2,034 to 2,946 s each on 16 vCPUs (AMD EPYC).", "r²SCAN relaxation in our DFT code, 2 runs (200 to 201 atoms): 169 to 688 s each on 16 vCPUs (AMD EPYC).", "r²SCAN single point in our DFT code (200 atoms): 677 s on 16 vCPUs (AMD EPYC).", "r²SCAN single point in our DFT code (201 atoms): 143 s on 16 vCPUs (AMD EPYC)."]}